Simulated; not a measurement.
{"formula": "GeSi3O8", "space_group": "P3_221", "property": "point defect", "of": {"defect": "Si on Ge's site"}, "method": {"name": "HSE06 supercell at one k-point, with the atoms held where r²SCAN left them after a search in PBEsol, and corrected for its size", "program": "VASP 6.6.1, with our DFT code for the band gap and the permittivities, and pydefect 0.10.1 for the correction", "known_error": "This sort of defect wasn't checked systematically, but donors' levels deeper than 0.1 eV were 0.3 eV from measured ones on average, and anion vacancies' 0.5 eV."}, "notes": ["Charges from +2 to −2 were calculated, in a supercell of 72 atoms whose images lie 9.9 Å apart. There, at one mean-value k-point, away from Γ, VASP relaxed twelve defect structures with PBEsol, and then, with r²SCAN, the best at each charge that the defect held. A relaxation stops, often at its first step in the second functional, once it is predicted to gain under 4 meV more in the first or 8 meV in the second, and that gain is counted. One that runs out of steps may have up to 50 meV left. The size correction (after Kumagai and Oba) uses a static permittivity of 4.7 to 5.0 by axis.", "An electron that might trap itself beside it wasn't sought.", "The remaining notes are on the crystal's structure and ground state.", "The gap in r²SCAN is typically 20 to 30% too narrow, by our tests."], "caution": "Some of these results are doubtful; see the notes after them.", "values": {"stable_charges": null, "transition_levels": null}, "structure": {"cell": {"a": 9.877, "c": 5.465}, "sites": [["Ge", "3a", 0.2359, 0, "2/3"], ["Si", "3a", 0.7296, 0, "2/3"], ["Si", "6c", 0.232, 0.5026, 0.6811], ["O", "6c", 0.0582, 0.8527, 0.5585], ["O", "6c", 0.0658, 0.3701, 0.5717], ["O", "6c", 0.1408, 0.7072, 0.2306], ["O", "6c", 0.2095, 0.6407, 0.7957]], "relaxed_in": "r²SCAN", "starting_structure": "an ordered model of a disordered alloy, made by putting other elements into a structure from the Materials Project or the Crystallography Open Database and relaxing it with the learned potential PET-OMat"}, "ground_state": {"method": "r²SCAN", "program": "our DFT code", "energy_above_hull_meV_per_atom": 22, "magnetic_order": "none"}, "notes_on_the_results": {"notes": ["VASP then ran HSE06 on four of the defect's structures and on the perfect cell, with the atoms held. Those are the states that were stable in r²SCAN or might become so, and the hybrid hasn't tested any other charge. The valence-band top is the perfect cell's highest level, moved by r²SCAN's step from its k-point to the true top, and the gap of 7.0 eV is HSE06's by our DFT code.", "Its levels in HSE06 aren't settled, since the study in r²SCAN, with self-interaction taken out, traps a hole on it, and the hybrid binds it less than that study does, and by under 0.6 eV if at all, on a structure from that study.", "Counting from the valence-band top, the study from r²SCAN's energies, in the same gap, has (+1/0) at 0.76 eV; (0/−2) at 6.33 eV. That study's energy at a charge of +1 isn't plain r²SCAN's, whose self-interaction tends to spread a carrier. The trapped hole's energy is taken from its orbital, as calculated in the same structure without that carrier. Not all of that study's levels are settled.", "These further numbers aren't settled. By HSE06's own states, at +1, 0, −1 and −2, (+1/0) lies 0.29 eV inside the valence band, and (0/−2) lies 0.58 eV below the conduction-band bottom."]}, "run_times": {"this_property": ["Our DFT code, r²SCAN single point (36 atoms, 36 k-points): 25 s on 4 vCPUs (AMD EPYC).", "Our DFT code, HSE06 single point with band energies (36 atoms, 16 k-points, bands at 1 k-point): 73 s on 16 vCPUs (AMD EPYC).", "Our DFT code, r²SCAN single point with band energies (36 atoms, 45 k-points, bands at 4 k-points): 38 s on 4 vCPUs (AMD EPYC).", "Our DFT code, r²SCAN DFPT Γ-point phonons, permittivity and Born charges with their ground state (36 atoms, 36 k-points, 36-point k-mesh for the density and further k-points of its own for the field's response): 1.9 min on 16 vCPUs (AMD EPYC).", "pydefect, finite-size charge corrections, 21 runs: 2 to 5 s each on 4 vCPUs (AMD EPYC), summing to 61 s.", "Its runs, timed or not, include those on the perfect crystal, and the semilocal search for the defect's structures."]}}